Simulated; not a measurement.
{"formula": "NaSrVF6", "space_group": "P312", "property": "electric field gradients and quadrupole couplings", "method": {"name": "r²SCAN+U (U = 1 eV on V)", "program": "dft", "known_error": "In our tests on 74 crystals, none a known magnet or with a U, 83 quadrupole couplings lay typically 10% from the measured ones, but small ones can be far off, and in four salts with nearly degenerate d orbitals Fe's Mössbauer splittings were mostly 1.6 to 3 times too large."}, "notes": ["The gradients are for atoms at rest. Vzz is the tensor's principal value of largest size. A coupling is the size of eQVzz/h, for the isotope's tabulated quadrupole moment Q (Stone, IAEA, INDC(NDS)-0833, 2021).", "The gradients are those of the magnetic state, whose order, uneven filling of the orbitals or slight distortion can give a site a gradient or an asymmetry that the structure's symmetry forbids. Where it makes a site's atoms differ, the largest is given. An NQR line leaves out the hyperfine field of that order, which would split it.", "The remaining notes are on the crystal's structure and ground state.", "In our tests on five chlorides and bromides, the gap in r²SCAN with a U was up to 1.5 eV too narrow. We have tested no fluoride, whose gap may be several eV too narrow.", "r²SCAN+U can choose the wrong magnetic order, or give one to a crystal that really has none."], "caution": "The crystal's structure or ground state is in some doubt; see the notes after the results.", "values": {"sites": {"Na": {"Vzz_1e21_V_per_m2": 0.63, "asymmetry": 0.0, "Vzz_axis": "along c", "isotope": "23Na", "quadrupole_coupling_size_MHz": 1.59, "highest_NQR_line_MHz": 0.797}, "Sr": {"Vzz_1e21_V_per_m2": -1.17, "asymmetry": 0.0, "isotope": "87Sr", "quadrupole_coupling_size_MHz": 8.61, "highest_NQR_line_MHz": 1.44}, "V": {"Vzz_1e21_V_per_m2": 8.72, "asymmetry": 0.0, "isotope": "51V", "quadrupole_coupling_size_MHz": 11.0, "highest_NQR_line_MHz": 2.35}, "F": {"Vzz_1e21_V_per_m2": 5.97, "asymmetry": 0.23}}}, "structure": {"cell": {"a": 5.518, "c": 5.075}, "sites": [["Na", "1a", 0, 0, 0], ["Sr", "1d", "1/3", "2/3", 0.5], ["V", "1e", "2/3", "1/3", 0], ["F", "6l", 0.3742, 0.0428, 0.7831]], "relaxed_in": "r²SCAN+U (U = 1 eV on V)", "starting_structure": "a calculated one from the Alexandria database"}, "ground_state": {"method": "r²SCAN+U", "program": "dft", "energy_above_hull_meV_per_atom": 22, "magnetic_order": "ferromagnetic", "kind_of_order_is_decided_in_this_method": false}, "notes_on_the_results": {"notes": ["The remaining notes are on the crystal's structure and ground state.", "Another structure of this formula, one from the Materials Project in space group P2_12_12_1, lies 13 meV per atom below the crystal.", "The magnetic order is undecided, since the lowest states are too close to rank with confidence.", "The gap depends on the order: in r²SCAN+U and on the same k-points, another state, with opposed spins and no net moment, has a gap that is 0.05 eV wider.", "The electrons with a U may settle in several states, and this is the lowest that a search found in this cell."]}, "run_times": {"this_property": ["r²SCAN+U single point with electric field gradients (9 atoms, 392 k-points, spin-polarised): 47 s on 4 vCPUs (Intel Xeon)."]}}